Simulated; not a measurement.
{"formula": "Y3Pd5", "space_group": "Cmcm", "property": "electric field gradients and quadrupole couplings", "method": {"name": "r²SCAN", "program": "our DFT code", "known_error": "In our tests on 74 crystals, 83 quadrupole couplings of various elements lay typically 10% from the measured ones, and within 25% four times in five, though small ones can be far off."}, "notes": ["The gradients are for atoms at rest. Vzz is the tensor's principal value of largest size. A coupling is the size of eQVzz/h, for the isotope's tabulated quadrupole moment Q (Stone, IAEA, INDC(NDS)-0833, 2021). A site's number counts its element's sites in the structure's order."], "caution": "Some of these results are doubtful; see the notes after them.", "values": {"sites": {"Y1": {"Vzz_1e21_V_per_m2": 4.76, "asymmetry": 0.39}, "Y2": {"Vzz_1e21_V_per_m2": -2.8, "asymmetry": 0.8}, "Pd1": {"Vzz_1e21_V_per_m2": 6.97, "asymmetry": 0.54, "Vzz_axis": "along c", "isotope": "105Pd", "quadrupole_coupling_size_MHz": 111, "highest_NQR_line_MHz": 31.8}, "Pd2": {"Vzz_1e21_V_per_m2": -9.07, "asymmetry": 0.34, "Vzz_axis": "towards a neighbouring Pd", "isotope": "105Pd", "quadrupole_coupling_size_MHz": 145, "highest_NQR_line_MHz": 42.5}, "Pd3": {"Vzz_1e21_V_per_m2": -8.93, "asymmetry": 0.28, "Vzz_axis": "towards a neighbouring Pd", "isotope": "105Pd", "quadrupole_coupling_size_MHz": 143, "highest_NQR_line_MHz": 42.1}}}, "structure": {"cell": {"a": 9.173, "b": 7.137, "c": 9.598}, "sites": [["Y", "4c", 0, 0.1212, 0.25], ["Y", "8e", 0.2975, 0, 0], ["Pd", "4c", 0, 0.5199, 0.25], ["Pd", "8f", 0, 0.1865, 0.548], ["Pd", "8g", 0.2221, 0.7806, 0.25]], "relaxed_in": "r²SCAN", "starting_structure": "a calculated one from the Open Quantum Materials Database"}, "ground_state": {"method": "r²SCAN", "program": "our DFT code", "energy_above_hull_meV_per_atom": 0, "magnetic_order": "none"}, "notes_on_the_results": {"notes": ["By Löwdin's projections, Pd1's d orbitals hold 9.33 electrons, and dxy + dx²−y² − (dxz + dyz)/2 − dz² is −0.01, with z along the axis of Vzz; Pd2's d orbitals hold 9.36 electrons, and dxy + dx²−y² − (dxz + dyz)/2 − dz² is +0.02, with z along the axis of Vzz; Pd3's d orbitals hold 9.36 electrons, and dxy + dx²−y² − (dxz + dyz)/2 − dz² is +0.02, with z along the axis of Vzz. These counts move charge from anions to cations, so they compare only between sites with like neighbours, and to about 0.03 electron. A positive imbalance makes Vzz more positive, but uneven p orbitals, which aren't counted, often outweigh it.", "The gradient at Pd1, Pd2 and Pd3 is what is left of large parts that cancel. In our repeats of gradients over 0.3 × 10²¹ V/m² that passed our other checks, our DFT code's and VASP's sizes differed by over a quarter at 3 of 36 sites of Pd and 12 of 55 of Pt.", "At Y1 and Y2, a coarser mesh of k-points may change the gradient by up to a quarter, or by 0.04 × 10²¹ V/m² where it is small."]}, "run_times": {"this_property": ["Our DFT code, r²SCAN single point with electric field gradients, 2 runs (16 atoms): 15 s (294 k-points) and 23 s (648 k-points) on 16 vCPUs (AMD EPYC).", "Our DFT code, r²SCAN single point (16 atoms, 294 k-points): 16 s on 16 vCPUs (AMD EPYC).", "Together these used 14 vCPU-minutes."]}}